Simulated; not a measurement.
{"formula": "CaLaAuTe3", "space_group": "Cmcm", "property": "electric field gradients and quadrupole couplings", "method": {"name": "r²SCAN+rVV10", "program": "dft", "known_error": "These runs use's own PAW data, which differ from the ground state's."}, "notes": ["The gradients are for atoms at rest. Vzz is the tensor's principal value of largest size. A coupling is the size of eQVzz/h, for the isotope's tabulated quadrupole moment Q (Stone, IAEA, INDC(NDS)-0833, 2021). A site's number counts its element's sites in the structure's order.", "Spin–orbit coupling is left out, which can move the gradients at and beside Au and Te. In our tests it moved some heavy elements' by next to nothing, and Bi's in Bi₂Se₃ by over half.", "The remaining notes are on the crystal's structure and ground state.", "Without spin–orbit coupling, a narrow gap in r²SCAN+rVV10 of a compound of Sb, Te, Hg or Tl can be too wide as well as too narrow.", "With spin–orbit coupling a gap in r²SCAN+rVV10 is usually too narrow, so it needn't be nearer the real one than the gap without."], "caution": "Some of these results are doubtful; see the notes after them.", "structure": {"cell": {"a": 4.347, "b": 14.545, "c": 11.681}, "sites": [["Ca", "4c", 0, 0.234, 0.25], ["La", "4a", 0, 0, 0], ["Au", "4c", 0, 0.5282, 0.25], ["Te", "4c", 0, 0.9031, 0.25], ["Te", "8f", 0, 0.348, 0.571]], "relaxed_in": "r²SCAN+rVV10", "starting_structure": "a calculated one from the Alexandria database"}, "values": {"sites": {"Ca": {"Vzz_1e21_V_per_m2": -1.25, "asymmetry": 0.51, "isotope": "43Ca", "quadrupole_coupling_size_MHz": 1.23, "highest_NQR_line_MHz": 0.256}, "La": {"Vzz_1e21_V_per_m2": -2.08, "asymmetry": 0.65, "isotope": "139La", "quadrupole_coupling_size_MHz": 10.4, "highest_NQR_line_MHz": 2.12}, "Au": {"Vzz_1e21_V_per_m2": 7.36, "asymmetry": 0.98, "isotope": "197Au", "quadrupole_coupling_size_MHz": 97.3, "highest_NQR_line_MHz": 55.9}, "Te1": {"Vzz_1e21_V_per_m2": -23.7, "asymmetry": 0.26}, "Te2": {"Vzz_1e21_V_per_m2": 28.4, "asymmetry": 0.03}}}, "ground_state": {"method": "r²SCAN+rVV10", "program": "dft", "energy_above_hull_meV_per_atom": 86, "magnetic_order": "none"}, "notes_on_the_results": {"notes": ["By Löwdin's projections in the DFT code, Au's d orbitals hold 9.75 electrons, and dxy + dx²−y² − (dxz + dyz)/2 − dz² is −0.02, with z along the axis of Vzz. These counts move charge from anions to cations, so they compare only between sites with like neighbours, and to about 0.03 electron. A positive imbalance makes Vzz more positive, but uneven p orbitals, which aren't counted, often outweigh it.", "The gradient at Au is less sure than the known error says. Those of linear gold(I) were 11 to 38% too small, and those of square-planar gold(III) up to 1.9 mm/s off, most of all where the measured one is near zero.", "Where the asymmetry is near 1, Vzz's sign and axis say little."]}, "run_times": {"this_property": ["r²SCAN+rVV10 single point with electric field gradients (12 atoms, 120 k-points): 66 s on 4 vCPUs (Intel Xeon).", "r²SCAN+rVV10 single point (12 atoms, 120 k-points): 36 s on 4 vCPUs (AMD EPYC).", "Together these used 6.8 vCPU-minutes."]}}